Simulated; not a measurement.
{"material": "amorphous W₆₈Ta₂₁Si₁₁", "nominal_atomic_percent": {"Si": 11.0, "Ta": 21.0, "W": 68.0}, "how_its_cells_were_made": "The learned potential PET-MAD-S 1.6 cooled 6 melts of about 100 atoms (starting temperature 3600 to 3900 K) at 39 to 130 K/ps, with its pressure corrected to DFT's, to 45% of their starting temperature, and then to 300 K in a few ps. VASP, in r²SCAN at one k-point, without spin, then relaxed each glass's atoms and volume at 0 K. So fast a quench leaves more disorder than a real glass has, and the composition may really crystallise or unmix.", "cell": "Number 4 of 6. One cell's values scatter about the glass's.", "atoms_in_the_cell": {"Si": 11, "Ta": 22, "W": 70}, "structure": {"method": "A learned potential's quench, relaxed in r²SCAN by VASP.", "cubic_cell_side_angstrom": 11.941, "positions_angstrom": {"Si": [[0.67, 9.15, 1.57], [9.88, 7.85, 7.44], [0.47, 1.29, 5.09], [6.98, 6.5, 1.49], [3.26, 10.6, 3.93], [6.69, 2.19, 7.58], [0.7, 5.09, 2.2], [3.73, 8.07, 3.51], [10.68, 1.06, 2.49], [10.06, 11.3, 9.66], [9.48, 10.76, 6.81]], "Ta": [[10.42, 2.0, 10.5], [3.49, 5.76, 7.12], [9.31, 6.57, 11.88], [10.71, 10.21, 3.08], [8.79, 3.69, 8.28], [5.13, 2.63, 2.33], [2.92, 1.55, 3.97], [10.18, 7.87, 4.9], [4.52, 1.13, 8.58], [1.25, 5.7, 9.17], [1.07, 8.64, 4.12], [3.44, 10.06, 10.57], [4.12, 6.75, 9.8], [6.73, 6.57, 10.61], [4.72, 7.7, 0.42], [2.27, 8.31, 8.5], [7.01, 11.88, 6.08], [0.0, 9.4, 7.0], [7.66, 1.37, 3.27], [5.75, 7.32, 7.6], [5.66, 4.24, 9.11], [10.47, 9.15, 0.03]], "W": [[9.0, 5.13, 5.63], [4.69, 5.66, 2.37], [6.37, 4.63, 6.49], [1.82, 0.92, 10.12], [0.37, 10.18, 9.69], [8.75, 8.28, 2.53], [3.1, 8.72, 6.0], [11.67, 0.16, 7.69], [1.04, 11.64, 2.83], [1.31, 10.99, 0.02], [4.99, 10.17, 7.84], [9.24, 1.15, 7.83], [10.8, 11.74, 0.31], [11.22, 7.16, 2.35], [6.49, 1.11, 0.71], [7.19, 1.9, 10.09], [4.12, 2.93, 6.8], [0.87, 6.89, 6.53], [6.1, 8.7, 2.77], [3.8, 2.4, 11.24], [5.59, 10.44, 0.71], [6.07, 9.25, 10.04], [7.51, 8.71, 0.26], [4.09, 11.79, 5.94], [0.41, 3.0, 3.37], [7.66, 9.13, 7.11], [10.93, 3.01, 6.08], [2.23, 7.05, 1.74], [1.03, 1.72, 0.99], [1.79, 8.15, 11.26], [0.06, 3.0, 8.55], [3.15, 9.71, 1.65], [11.49, 5.41, 4.52], [7.44, 11.38, 8.72], [10.92, 5.4, 7.41], [2.27, 6.05, 4.24], [9.95, 0.41, 4.88], [1.93, 1.53, 7.15], [8.34, 2.52, 5.67], [0.17, 6.21, 11.89], [8.24, 4.14, 10.91], [8.43, 6.25, 8.67], [5.7, 2.09, 5.03], [8.22, 10.89, 1.85], [6.9, 4.4, 3.97], [1.45, 11.12, 5.5], [10.66, 4.0, 0.82], [3.97, 4.13, 4.53], [7.58, 3.98, 1.51], [0.99, 3.5, 11.1], [2.85, 3.54, 9.02], [5.5, 11.61, 3.28], [9.1, 5.77, 2.96], [5.08, 6.57, 4.97], [5.57, 9.42, 5.24], [5.39, 4.5, 0.03], [9.69, 3.26, 3.39], [1.46, 4.15, 6.4], [10.67, 4.87, 10.08], [2.76, 3.72, 1.82], [8.09, 11.28, 11.26], [7.52, 7.27, 5.13], [11.29, 7.63, 9.49], [8.73, 8.72, 9.69], [2.35, 11.0, 7.98], [5.23, 11.94, 10.65], [2.89, 5.3, 11.7], [3.54, 0.49, 1.08], [8.09, 10.14, 4.41], [8.98, 1.85, 0.74]]}}, "density": {"method": "The volume that VASP's r²SCAN gave after the learned potential's quench.", "known_error": "Against 31 measured amorphous metals it was 3% high on average, and its root-mean-square error in a change was 9%.", "g_per_cm3": 16.7}, "resistivity": {"method": "Calculated by the Kubo–Greenwood formula, in r²SCAN without spin, by our plane-wave PAW DFT code, at 500 eV on a shifted 3×3×3 mesh. The formula's delta function is broadened to a half-width of 0.1 eV at 1/e of its height. The conductivity is averaged over the axes. The structure is VASP's relaxed one, with no thermal motion, so the temperature enters only by the Fermi function. Spin–orbit coupling, localisation beyond the cell, and a real sample's impurities, voids and surfaces are left out.", "known_error": "It narrowly missed our bar on 93 measured amorphous metals with under 40% of Mn, Fe and Co. It was about 10% low on average, and the root-mean-square error of the logarithm was 26% (32% among films), against 53% for one constant. By a split made afterwards, the 71 that are based on transition metals give 21% against 28%, with 83% of clearly different pairs in the right order, where our bar is 85%. All ten that measure over 300 µΩ cm came out at 0.4 to 0.7 of that. Only one of the 93 held nitrogen, and none was a boride or phosphide of an early transition metal.", "at_300_k_microohm_cm": 152.0, "at_other_broadenings_microohm_cm": {"0.05 eV": 169.0, "0.2 eV": 147.0, "0.4 eV": 146.0}, "notes_on_the_results": {"cautions": ["Among the checked alloys that were calculated at 100 to 200 µΩ cm, one constant did as well as this method (22%), so a small difference from another such alloy may not be real."]}}, "density_of_states": {"method": "Our sums over the same levels, in r²SCAN without spin, by our plane-wave PAW DFT code, each broadened by exp(−x²/s²) with s = 0.15 eV, and counting both spins.", "known_error": "It wasn't checked against measurements. A measured Sommerfeld coefficient is larger than the bare one, by the electrons' coupling to vibrations and spins.", "at_the_fermi_level_per_ev_and_atom": 0.65}, "run_times": ["r²SCAN ground state and Kubo–Greenwood sums in our DFT code (103 atoms): 300 s on 16 vCPUs (AMD EPYC)."]}